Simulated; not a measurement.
{"formula": "FeSbSe", "space_group": "P2_1/c", "property": "point defect", "of": {"defect": "I on Se's site"}, "method": {"name": "DD-RSH-CAM supercell at one k-point, with the atoms held where r²SCAN left them after a search in PBEsol, and corrected for its size", "program": "VASP 6.6.1, with our DFT code for the band gap and the permittivities, and pydefect 0.10.1 for the correction", "known_error": "Seventeen donors' levels were 0.19 eV from measured ones on average, but the six deeper than 0.1 eV were 0.4 off and the worst 1.7."}, "notes": ["Charges from +1 to −1 were calculated, in a supercell of 72 atoms whose images lie 11.5 Å apart. There, at one mean-value k-point, away from Γ, VASP relaxed nine defect structures with PBEsol, and then, with r²SCAN, the best at each charge that the defect held. A relaxation stops, often at its first step in the second functional, once it is predicted to gain under 4 meV more in the first or 8 meV in the second, and that gain is counted. One that runs out of steps may have up to 50 meV left. The size correction (after Kumagai and Oba) uses a static permittivity of 34 to 36 by axis.", "VASP then ran DD-RSH-CAM on three of the defect's structures and on the perfect cell, with the atoms held. Those are the states that were stable in r²SCAN or might become so, and the hybrid hasn't tested any other charge. The valence-band top is the perfect cell's highest level, moved by r²SCAN's step from its k-point to the true top, and the gap of 0.4 eV is DD-RSH-CAM's by our DFT code. These values leave out spin–orbit coupling, which hardly changes the ground state's gap. DD-RSH-CAM's share of exact exchange falls from 100% at short range to 4% at long range, which is the inverse of the crystal's electronic permittivity, and is half way between at 0.3 Å. Where a band edge is made of d levels whose shell isn't full, DD-RSH-CAM's gap can be far too wide: by 1 to 3 eV in the monoxides from MnO to NiO (Liu et al., 2020, J. Phys.: Condens. Matter 32, 015502). In our tests it is 0.7 eV too wide in TiO₂, whose shell is empty, and in LiCoO₂, whose cobalt has no moment, it is 6.5 eV where HSE06 gives 4.2."], "caution": "Some of these results are doubtful; see the notes after them.", "values": {"stable_charges": null, "transition_levels": null}, "structure": {"cell": {"a": 6.205, "b": 6.099, "c": 6.211, "beta": 113.35}, "sites": [["Fe", "4e", 0.2096, 0.0089, 0.202], ["Sb", "4e", 0.3569, 0.638, 0.1248], ["Se", "4e", 0.1461, 0.1376, 0.8278]], "relaxed_in": "r²SCAN", "starting_structure": "a calculated one from the Materials Project"}, "ground_state": {"method": "r²SCAN", "program": "our DFT code", "energy_above_hull_meV_per_atom": 137, "magnetic_order": "none"}, "notes_on_the_results": {"notes": ["Its levels in DD-RSH-CAM aren't settled, since not every run finished soundly.", "Counting from the valence-band top, the study from r²SCAN's energies, in HSE06's gap of 1.2 eV, has (+1/0) at 0.75 eV. That puts (+1/0) 0.42 eV below HSE06's conduction-band bottom.", "These further numbers aren't settled. By DD-RSH-CAM's own states, at +1 and −1, (+1/−1) lies 0.17 eV above the valence-band top.", "The remaining notes are on the crystal's structure and ground state.", "Without spin–orbit coupling, a narrow gap in r²SCAN of a compound of Sb, Te, Hg or Tl can be too wide as well as too narrow."]}, "run_times": {"this_property": ["Our DFT code, r²SCAN DFPT permittivity and Born charges with their ground state (12 atoms, 180 k-points, further k-points of its own for the field's response): 64 s on 16 vCPUs (AMD EPYC).", "Our DFT code, RPA@r²SCAN dielectric matrix at one q-point with its ground state (12 atoms, 4 k-points, 900 empty bands, 150 eV screening cutoff): 27 s on 16 vCPUs (AMD EPYC).", "Our DFT code, DD-RSH-CAM single point, 2 runs (12 atoms, 72 k-points): 3.5 to 3.9 min each on 16 vCPUs (AMD EPYC).", "Our DFT code, DD-RSH-CAM's screened stand-in single point with band energies (12 atoms, 72 k-points, bands at 8 k-points): 5.2 min on 16 vCPUs (AMD EPYC).", "Our DFT code, r²SCAN single point (12 atoms, 48 k-points): 12 s on 4 vCPUs (AMD EPYC).", "Our DFT code, HSE06 single point with band energies (12 atoms, 72 k-points, bands at 8 k-points): 4.6 min on 16 vCPUs (AMD EPYC).", "Our DFT code, HSE06 single point (12 atoms, 72 k-points): 1.9 min on 16 vCPUs (AMD EPYC).", "Our DFT code, r²SCAN single point with band energies (12 atoms, 96 k-points, bands at 4 k-points): 15 s on 4 vCPUs (AMD EPYC).", "Our DFT code, r²SCAN DFPT Γ-point phonons, permittivity and Born charges with their ground state (12 atoms, 180 k-points, further k-points of its own for the field's response): 4.6 min on 16 vCPUs (Intel Xeon).", "pydefect, finite-size charge corrections, 10 runs: 2 to 3 s each on 4 vCPUs (AMD EPYC), summing to 26 s.", "Its runs, timed or not, include those on the perfect crystal, and the semilocal search for the defect's structures."]}}